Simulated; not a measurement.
{"formula": "Ca3Ni2Si4O14", "space_group": "C2/c", "property": "band gap and magnetic moments under pressure", "method": {"name": "r²SCAN+U (U = 2.4 eV on Ni), from cells of slightly less and more volume with the shape and atoms relaxed, at 0 K", "program": "dft", "known_error": "In our tests of r²SCAN on nine mostly stiff crystals without moments, the gap's dE/d ln V was on average 1.0 eV from the measured one and its dE/dP 7 meV per GPa, though a soft crystal's error per GPa can be many times that, and those tests say nothing of a magnet's slopes."}, "notes": ["The remaining notes are on the crystal's structure and ground state.", "In our tests on oxides, the gap in r²SCAN with a U missed measured ones by 0.5 eV on average, and was about as often too wide as too narrow.", "r²SCAN+U can choose the wrong magnetic order, or give one to a crystal that really has none."], "caution": "The crystal's structure or ground state is in some doubt; see the notes after the results.", "values": {"gap_slope_with_pressure_meV_per_GPa": 36.7, "gap_slope_with_log_volume_eV": -3.86, "least_direct_gap_slope_with_log_volume_eV": -4.16, "log_moment_slope_with_log_volume": 0.56, "hydrostatic_bulk_modulus_GPa": 105}, "structure": {"cell": {"a": 16.836, "b": 7.502, "c": 9.923, "beta": 123.09}, "sites": [["Ca", "4e", 0, 0.3373, 0.25], ["Ca", "8f", 0.1982, 0.027, 0.4589], ["Ni", "4a", 0, 0, 0], ["Ni", "4e", 0, 0.7907, 0.25], ["Si", "8f", 0.1259, 0.3263, 0.6513], ["Si", "8f", 0.1735, 0.2966, 0.1527], ["O", "8f", 0.0546, 0.3992, 0.6977], ["O", "8f", 0.0644, 0.0339, 0.7173], ["O", "8f", 0.0833, 0.1924, 0.4993], ["O", "8f", 0.0992, 0.1682, 0.0094], ["O", "8f", 0.1634, 0.5045, 0.0911], ["O", "8f", 0.1803, 0.2907, 0.3196], ["O", "8f", 0.2231, 0.2598, 0.8214]], "relaxed_in": "r²SCAN+U (U = 2.4 eV on Ni)", "starting_structure": "a calculated one from the Materials Project"}, "ground_state": {"method": "r²SCAN+U", "program": "dft", "energy_above_hull_meV_per_atom": 34, "band_gap_eV": 1.2, "magnetic_order": "ferromagnetic", "kind_of_order_is_decided_in_this_method": false}, "notes_on_the_results": {"notes": ["With 2% less and more volume (steps of 0.02 in ln V), and the shape and atoms relaxed, in the same magnetic order, the pressure changes by +2.24 and −1.97 GPa, which is a bulk modulus of 105 GPa. Each 1% of volume changes a by 0.43%, b by 0.31% and c by 0.37%, and the angles too.", "The r²SCAN+U gap changes by +78 meV when squeezed and by −77 meV when stretched, so dE/d ln V is −3.86 eV and dE/dP is 36.7 meV per GPa.", "The least direct gap changes by +84 meV when squeezed and by −82 meV when stretched, so its dE/d ln V is −4.16 eV and its dE/dP is 39.6 meV per GPa.", "The integral of the spin density's size, which is 0.12 μB per atom, changes by −1.13% when squeezed and by +1.12% when stretched, so d ln m/d ln V is 0.56. The net moment doesn't change.", "The remaining notes are on the crystal's structure and ground state.", "The magnetic order is undecided, since the lowest states are too close to rank with confidence."]}, "run_times": {"this_property": ["r²SCAN+U relaxation in a fixed cell, 7 runs (46 atoms, 72 k-points, spin-polarised): from 75 s (3 steps) to 4.2 min (5 steps) on 16 vCPUs, summing to 22 min.", "r²SCAN+U single point with band energies, 3 runs (46 atoms, 72 k-points, bands at 28 k-points, spin-polarised): 76 to 85 s each on 16 vCPUs (Intel Xeon), summing to 4.0 min.", "Together these used 6.9 vCPU-hours."]}}